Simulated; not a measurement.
{"material": "amorphous Fe₇₈P₂₂", "nominal_atomic_percent": {"Fe": 78.0, "P": 22.0}, "how_its_cells_were_made": "The learned potential PET-OMat-S 1.0 cooled 4 melts of about 100 atoms (starting temperature 1500 to 1600 K) at 16 to 18 K/ps, with its pressure corrected to DFT's, to 45% of their starting temperature, and then to 300 K in a few ps. VASP, in r²SCAN at one k-point, with collinear spin from a ferromagnetic start, then relaxed each glass's atoms and volume at 0 K. So fast a quench leaves more disorder than a real glass has, and the composition may really crystallise or unmix.", "cell": "Number 2 of 3. One cell's values scatter about the glass's.", "atoms_in_the_cell": {"Fe": 78, "P": 22}, "structure": {"method": "A learned potential's quench, relaxed in r²SCAN by VASP.", "cubic_cell_side_angstrom": 10.566, "positions_angstrom": {"Fe": [[6.1, 4.05, 1.36], [3.0, 9.88, 4.53], [5.9, 4.69, 6.4], [1.51, 1.4, 7.07], [5.66, 1.23, 1.47], [6.76, 8.78, 9.66], [9.65, 9.2, 9.8], [5.53, 7.75, 1.21], [8.55, 7.7, 8.32], [10.37, 10.11, 1.42], [9.78, 3.79, 3.8], [6.12, 6.8, 7.76], [6.87, 8.47, 3.11], [3.59, 7.17, 3.35], [10.15, 5.34, 7.74], [8.58, 6.45, 3.71], [5.67, 2.44, 5.39], [4.2, 5.54, 1.28], [8.44, 3.6, 6.31], [5.86, 0.61, 8.67], [0.74, 7.89, 0.25], [2.76, 8.14, 8.77], [1.74, 6.29, 6.6], [3.7, 3.19, 2.22], [0.61, 6.46, 3.9], [10.43, 0.97, 9.43], [9.96, 1.65, 5.69], [7.32, 4.44, 4.16], [6.96, 8.99, 6.88], [8.69, 10.22, 4.84], [8.3, 5.19, 1.72], [5.95, 4.39, 9.09], [4.92, 4.69, 3.75], [8.37, 8.19, 1.02], [7.98, 0.46, 0.04], [1.96, 3.91, 8.07], [1.73, 2.06, 4.35], [4.09, 9.64, 2.26], [4.64, 6.95, 9.64], [0.54, 10.2, 4.79], [8.02, 2.03, 4.33], [1.32, 1.76, 1.28], [2.39, 1.65, 9.44], [6.01, 6.83, 4.84], [4.13, 1.25, 3.66], [2.08, 10.0, 0.36], [8.3, 4.0, 10.19], [3.11, 7.76, 0.79], [0.81, 3.88, 5.79], [9.96, 9.97, 7.17], [1.64, 9.16, 6.73], [9.69, 6.1, 10.13], [2.21, 3.77, 0.34], [3.98, 8.06, 6.22], [4.48, 9.73, 10.31], [0.4, 7.65, 8.33], [10.26, 3.99, 1.37], [8.23, 0.1, 2.44], [8.39, 2.1, 8.56], [4.28, 2.47, 7.84], [5.13, 10.52, 6.17], [3.86, 5.6, 7.68], [1.67, 5.8, 1.69], [7.97, 6.21, 6.3], [7.49, 0.87, 6.52], [1.72, 5.9, 9.54], [6.91, 6.3, 10.44], [3.32, 3.7, 5.9], [0.14, 3.42, 9.73], [4.52, 2.74, 10.28], [2.51, 4.96, 3.97], [6.34, 0.27, 4.05], [10.16, 1.48, 3.12], [8.0, 2.66, 1.96], [1.57, 8.46, 2.58], [9.65, 8.6, 3.22], [3.39, 10.52, 7.82], [10.08, 7.77, 5.94]], "P": [[1.7, 0.15, 2.82], [3.76, 4.73, 9.66], [7.97, 8.14, 5.05], [7.93, 5.49, 8.48], [10.36, 2.88, 7.61], [6.48, 9.76, 1.24], [4.01, 5.88, 5.48], [1.26, 9.96, 8.78], [10.09, 6.62, 1.87], [5.96, 2.63, 3.18], [8.15, 10.25, 8.48], [1.72, 8.04, 4.87], [6.38, 6.14, 2.53], [3.5, 1.17, 0.94], [5.07, 8.97, 4.42], [9.69, 1.8, 0.77], [3.46, 1.41, 5.86], [1.42, 3.57, 2.65], [9.82, 5.45, 5.39], [6.72, 2.37, 10.39], [4.99, 8.9, 8.17], [6.52, 2.72, 7.42]]}}, "density": {"method": "The volume that VASP's r²SCAN gave after the learned potential's quench.", "known_error": "Against 31 measured amorphous metals it was 3% high on average, and its root-mean-square error in a change was 9%.", "g_per_cm3": 7.09}}